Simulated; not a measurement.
{"formula": "NaLiCdBr4", "space_group": "Imma", "property": "barrier to an ion's migration", "of": {"ion": "Li", "charge": 1, "mechanism": "interstitial", "path": "the easiest"}, "method": {"name": "r²SCAN+rVV10 in a supercell, on paths from nudged elastic bands in the learned potential PET-MAD", "program": "The DFT code, with UPET 0.3.1 and ASE 3.30 for the paths", "known_error": "For insulators' own interstitials we have compared only four barriers with measurements, and plain r²SCAN was 0.2 to 0.4 eV too low for F in three fluorites, and 0.06 for Ag in AgBr."}, "notes": ["The barrier is the least energy, above the lowest form of one isolated interstitial, at which the hops that were found join into an endless path. The energy to make the interstitial, its binding to other defects, and zero-point motion are left out.", "The supercell has 56 atoms and repeats every 11.5 Å, with the crystal's lattice held. The interstitial is made by adding Li⁺, against a uniform background charge, so no polaron goes with it.", "The potential's own figures, the hops' lengths, the neighbours at the saddle and the size corrections come from structures that the learned potential PET-MAD relaxed and DFT didn't. The potential was trained on r²SCAN, and has no notion of charge.", "Each energy has its own size correction, for the strain between the defect and its periodic copies, which the potential finds in a cell of 280 atoms.", "The search follows a limited number of forms and hops, and can miss a lower path.", "Fixed settings of the search for hops, unless a run says otherwise: BFGS relaxes the defect's forms to 0.015 eV/Å or for 150 steps, whichever comes first. Each hop is first relaxed halfway along, in up to 5 of the roomiest ways past the atoms in between. Only hops that may bear on a barrier, and a few more, get a band, by one of those ways. Another way gets one only if its middle lies below that band's top, so a lower way can be missed. A band starts with 5 to 9 images between its ends, and has springs of 1 eV/Å² and the improved tangent. FIRE moves it to 0.3 eV/Å or for 25 steps, and then, with its top image climbing and looser limits for the others, to 0.04 eV/Å or for 80 steps. A band that passes a resting place is split there. A top image that hasn't settled is then moved on its own, by BFGS. A hop is given up if its ends relax to other places, if over 0.12 eV/Å is left on its top image, or if an atom jumps over 2.2 Å between images. In a larger cell BFGS relaxes each form and saddle to 0.01 eV/Å or for 110 steps, with a saddle kept from moving along its unstable mode, or along its band if none is found. It counts as lost there if its fastest atom's distance to one of its 4 nearest neighbours changes by over 0.3 Å. Any band still running 120 minutes into the search is stopped, and so is any relaxation at 180 minutes.", "Fixed settings of the denser bands in PET-MAD: up to 12 hops that still have no saddle, and may decide the easiest path or the barrier that was asked for, get such bands from two starts, and keep the lower. Those have 7 to 35 images between their ends, whatever number the run has set, and springs of 5 eV/Å². FIRE moves them whole for up to 250 steps, and only then do their top images climb, by BFGS. They are given up 220 minutes into the search, and in this potential the search's other two limits on time are 180 minutes longer than usual.", "Fixed settings of DFT's correction of a hop: it takes up to 10 quasi-Newton steps, which start from the potential's force constants and move no atom over 0.2 Å. They end once the next is predicted to change the energy by under 0.02 eV, or 0.06 after the last that is allowed, and that change is added. A saddle whose first forces reach 0.15 eV/Å (rms) is also tested by a step off it, if any step is left.", "The remaining notes are on the crystal's structure and ground state.", "The gap of a halide in r²SCAN+rVV10 is typically 25 to 35% too narrow, by our tests."], "caution": "Some of these results are doubtful; see the notes after them.", "values": {"barrier_eV": 0.17, "path_crosses_the_crystal": "along a", "hops_calculated_in_DFT": [{"between": "form A and form A", "atoms_move_in_step": false, "atoms_move_by_Å": [2.02, 2.02], "saddle_above_the_lowest_form_eV": 0.17}], "energy_above_the_lowest_form_eV": {"the form that turned up along a path": 0.0, "form A": 0.17}, "neighbours_of_the_ion_that_moves_farthest": {"at_the_limiting_saddle": "3 Br at 2.42 to 2.46 Å and 1 Li at 3.17 Å", "nearest_other_atom_there": "Br at 3.27 Å", "nearest_Br_there_had_they_not_moved": "2.27 to 2.48 Å", "nearest_Br_when_it_is_on_its_lattice_site": "4 at 2.50 to 2.61 Å"}, "size_correction_in_the_barrier_eV": 0.03, "by_the_learned_potential_alone": {"barrier_eV": 0.17, "energies_along_the_limiting_hop_without_size_correction_eV": [0.11, 0.14, 0.1, 0.03, 0.0, 0.04, 0.1, 0.14, 0.11], "limiting_hop_bows_by_Å": 0.0}}, "structure": {"cell": {"a": 8.073, "b": 8.211, "c": 11.433}, "sites": [["Na", "4c", 0.25, 0.25, 0.25], ["Li", "4e", 0, 0.25, 0.6402], ["Cd", "4a", 0, 0, 0], ["Br", "8h", 0, 0.0029, 0.2382], ["Br", "8i", 0.2413, 0.25, 0.9965]], "relaxed_in": "r²SCAN+rVV10", "starting_structure": "a calculated one from the Alexandria database"}, "ground_state": {"method": "r²SCAN+rVV10", "program": "dft", "energy_above_hull_meV_per_atom": 22, "magnetic_order": "none"}, "notes_on_the_results": {"notes": ["As the potential relaxes it, without DFT, the interstitial can rest in several forms. The lowest turned up only along one of the paths, and is spread out, with 3 Li atoms off their sites in place of 2, whose sites span 4.75 Å. Form A, which is 0.15 eV higher, is a pair of Li atoms 3.48 Å apart, in place of one on a site of Li. Form B, which is 0.40 eV higher, is at (0.25, 0.25, 0.75), with 6 Br at 2.71 to 2.78 Å and 2 Li at 2.76 Å. Form C, which is 0.48 eV higher, is a pair of Li atoms 3.41 Å apart, in place of one on a site of Li. Form D, which is 0.63 eV higher, is at (0.50, 0.00, 0.00), with 6 Br at 2.75 to 2.95 Å, 4 Na at 3.97 to 4.15 Å, 2 Cd at 4.08 Å and 2 Li at 2.86 Å.", "For the lowest interstitial, the limiting saddle and the other form, DFT's energy is that of a structure which the potential relaxed and DFT didn't, since DFT's forces on it were already small.", "In the potential, and before any correction for the cell's size, the limiting hop has a resting place on the way, 0.14 eV below the saddle.", "On the potential's interstitial and saddle, r²SCAN+rVV10 found forces of 0.02 eV/Å (rms), for which the change from relaxing, under 0.02 eV, was only estimated.", "Of 9 candidate hops, the potential has a finished band for 7. The search dropped 2 of the 9 beforehand, for lying over about 5 eV halfway or for sliding to another resting place. With no correction for the cell's size, it has the limiting hop's top at 0.14 eV. The lowest hops that this calculation left to the potential are one from form A to form B, of 2.02 Å in the ac plane, with its top at 0.35 eV; one from form A to form C, in which 3 atoms move, but not in step, by 2.09, 2.02 and 0.79 Å, at 0.46 eV; one from form B to form C, of 2.09 Å, at 0.49 eV.", "Joining hops into one network in all three directions takes 0.52 eV, by a calculation that rests partly on structures which only the potential relaxed.", "To the potential this lattice is squeezed, with a mean pressure of 0.5 GPa, which can shift its own values.", "In the supercell the potential has 0.14 eV for the saddle that limits its own easiest path, and on the same structures, with no atom moved, a second potential, PET-OMat, has 0.15 eV."]}, "run_times": {"this_property": ["The learned potential PET-MAD, relaxations and nudged elastic bands for an interstitial's hops, then single points of the smaller cell in PET-OMat (57 atoms, at least 7 paths, minima and saddles relaxed again with 281 atoms): 3.5 min on 16 vCPUs (Intel Xeon).", "The learned potential PET-MAD, finite-difference Hessian to precondition DFT's steps, 3 runs (57 atoms): 38 to 52 s each on 4 vCPUs, summing to 2.4 min.", "r²SCAN+rVV10 single point, 3 runs (57 atoms, 1 k-point, charged cell): 26 s each on 4 vCPUs (Intel Xeon), summing to 78 s.", "Together these used 70 vCPU-minutes."]}}